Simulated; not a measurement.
{"molecule": "BMe2Ph", "what": "The cross section and rate for the ionisation of dimethyl(phenyl)borane by electrons, with its polarisability, in the gas", "formula": "C8H11B", "ligands": {"Me": "methyl", "Ph": "phenyl"}, "about": "Each species is calculated as one molecule in vacuum, in its lowest form found. Molecules are chosen to fill series, and some have never been made.", "series": ["The ions of MMe2Ph, in the gas", "The ions of BPhX2, in the gas", "The ions of BMe2X, in the gas"], "method": {"structure": "The lowest form found of the neutral, a singlet, from starts that the learned potential OrbMol-v2 proposed. It was relaxed in ωB97X-D3(BJ), in PySCF.", "cross_section": "The binary-encounter-Bethe (BEB) model of Kim and Rudd (Phys. Rev. A 50, 3954), a formula with no fitted constant, on the binding and kinetic energies of Hartree–Fock orbitals from PySCF 2.15.1. Those are in def2-TZVP. The level with the largest share (100%) of the orbital that ωB97X-D3(BJ)'s ion lacks is moved to ωB97M-V's vertical ionisation energy, as is any that lies above that, and the others keep Hartree–Fock's energies, which are often too deep. The rates depend strongly on those levels, so they're rougher than the peak. It's the total over all the ions that a collision gives, but leaves out excitation followed by autoionisation. Orbitals of like energies are listed together.", "on_G₀W₀'s_levels": "The same sum, on ωB97X-D3(BJ)'s orbitals in that basis, with their binding energies from PySCF's G₀W₀ (density-fitted, by analytic continuation), and with no level moved. Each estimates a band of the photoelectron spectrum, without spin–orbit coupling, though beyond about 20 eV a real band often breaks up into satellites. Levels that DFT puts deeper than 40 eV only keep DFT's energies, and are marked so. A level's make-up is Löwdin's, in the free atoms' orbitals.", "dipole_and_polarisability": "ωB97M-V without its VV10 term, in PySCF, with all electrons in x2c-TZVPPall and diffuse functions. The polarisability is the electronic part alone, from the dipole in small static fields."}, "checks_against_measurements": ["On 13 measured peak cross sections of main-group molecules (etchants, CO2 and halides of Si, Ga, Ge and Sn), BEB on Hartree–Fock's levels is off by a mean of 1.54 Å² (20.6%), and it misses the limits that were set beforehand (20% in values, 50% in their differences, and 85% of those with the right sign). Its mean signed error is -9.8%, and its largest is 3.71 Å². Its differences between related molecules are 38% off, and 10 of the 11 that are clearly not zero have the right sign. On those 13, BEB on G₀W₀'s levels is off by 22.7%, and misses the limits too. On 7 more (alcohols, oxides of nitrogen and C2H2), which are too few to judge, the two are off by 12.5% and 20.6%, or 16.1% and 19.5% with a rough value for SiMe4.", "The rates, and the cross sections away from the peak, aren't checked.", "On 240 measured photoelectron bands up to 20 eV, of 50 small closed-shell molecules with no metal (matched in order), G₀W₀ is off by a mean of 0.24 eV (1.6%) and at most 1.0 eV, which passes the limit of 3% that was set beforehand. On 58 measured first bands of closed shells, many with heavy atoms, G₀W₀ is off by a mean of 0.15 eV (1.3%) and at most 0.5 eV, which passes the limit of 3% that was set beforehand. Radicals' aren't checked.", "On 16 measured polarisabilities (of hydrides, halides, three metallocenes and OsO4), ωB97M-V is off by a mean of 0.31 Å³ (3.6%), which passes the limit of 6% that was set beforehand, as do its trends. It had no case like this one, so this counts as unchecked."], "vertical_ionisation_energy_eV": {"ωB97M-V": 9.14, "PBE0-D3(BJ)": 9.1, "r²SCAN-D4": 9.04, "B2GP-PLYP-D3(BJ)": 9.21, "CCSD(T)": 9.29}, "Hartree–Fock_orbitals_[binding_eV,kinetic_eV,electrons]": [[9.2, 27.5, 4, "moved to the ionisation energy"], [12.0, 35.7, 4], [13.4, 35.8, 2], [13.5, 24.2, 2], [14.0, 33.0, 2], [14.3, 27.6, 4], [15.0, 23.6, 2], [15.7, 26.8, 2], [15.9, 32.0, 2], [16.4, 33.0, 2], [16.9, 38.5, 2], [17.6, 34.4, 2], [19.2, 25.8, 2], [22.3, 39.0, 4], [24.9, 33.8, 2], [26.0, 34.0, 2], [27.6, 41.3, 4], [31.2, 39.0, 2], [206.4, 296.6, 2], [305.4, 435.9, 16]], "BEB_cross_section_Å²": {"10 eV": 0.307, "12 eV": 1.04, "15 eV": 2.81, "20 eV": 7.1, "30 eV": 13.5, "50 eV": 18.9, "70 eV": 20.1, "100 eV": 19.5, "200 eV": 15.4, "500 eV": 8.97, "1000 eV": 5.43}, "its_peak": {"eV": 74, "Å²": 20.1}, "BEB_rate_coefficient_for_Maxwellian_electrons_m³_per_s": {"kT = 2 eV": {"value": 5.7e-16, "with_the_methods'_highest_and_lowest_ionisation_energies": [5.2e-16, 6e-16]}, "kT = 3 eV": {"value": 4.2e-15, "with_the_methods'_highest_and_lowest_ionisation_energies": [4e-15, 4.4e-15]}, "kT = 5 eV": {"value": 2.6e-14, "with_the_methods'_highest_and_lowest_ionisation_energies": [2.6e-14, 2.7e-14]}, "kT = 10 eV": {"value": 1.4e-13, "with_the_methods'_highest_and_lowest_ionisation_energies": [1.4e-13, 1.4e-13]}}, "on_G₀W₀'s_levels": {"G₀W₀_levels_[binding_eV,kinetic_eV,electrons,make-up]": [[9.2, 29.7, 4, "96% C 2p"], [11.0, 36.7, 4, "66% C 2p"], [12.3, 36.4, 2, "67% C 2p, 28% H 1s"], [12.9, 35.0, 2, "67% C 2p, 28% H 1s"], [13.0, 27.3, 4, "76% C 2p"], [13.5, 26.7, 2, "58% C 2p, 39% H 1s"], [14.2, 23.7, 2, "60% C 2p, 29% H 1s"], [14.5, 32.8, 2, "71% C 2p, 25% H 1s"], [14.6, 27.3, 2, "59% C 2p, 28% H 1s"], [14.9, 33.7, 2, "67% C 2p, 22% H 1s"], [15.0, 38.4, 2, "93% C 2p"], [15.9, 35.2, 2, "42% C 2p, 31% H 1s"], [17.3, 26.1, 2, "63% C 2p, 23% H 1s"], [19.5, 39.7, 4, "50% C 2p, 31% C 2s"], [21.9, 34.6, 2, "49% C 2s, 34% H 1s"], [22.7, 35.1, 2, "49% C 2s, 29% H 1s"], [23.5, 41.8, 4, "58% C 2s, 26% C 2p"], [26.3, 39.6, 2, "71% C 2s"], [186.0, 296.1, 2, "99% B 1s", "DFT's"], [279.4, 435.4, 16, "99% C 1s", "DFT's"]], "BEB_cross_section_Å²": {"10 eV": 0.256, "12 eV": 1.14, "15 eV": 3.49, "20 eV": 8.62, "30 eV": 16.0, "50 eV": 21.7, "70 eV": 22.7, "100 eV": 21.9, "200 eV": 17.1, "500 eV": 9.9, "1000 eV": 5.97}, "its_peak": {"eV": 71, "Å²": 22.7}, "BEB_rate_coefficient_for_Maxwellian_electrons_m³_per_s": {"kT = 2 eV": 6.4e-16, "kT = 3 eV": 5e-15, "kT = 5 eV": 3.2e-14, "kT = 10 eV": 1.6e-13}, "agreement": "Its first level, at 9.21 eV, is 1% above ωB97M-V's vertical ionisation energy. Its peak is 13% above that on Hartree–Fock's levels, and its rate at kT = 3 eV is 18% above theirs."}, "in_ωB97M-V": {"dipole_moment_D": 0.39, "mean_polarisability_Å³": 16.5}, "atoms_in_ωB97X-D3(BJ)_Å": "B 0.000 0.000 0.000; C 0.865 -1.264 -0.378; H 1.883 -1.054 -0.737; H 0.336 -1.777 -1.205; H 0.921 -1.998 0.442; C -1.133 -0.176 1.083; H -0.663 0.006 2.070; H -1.981 0.521 1.004; H -1.523 -1.206 1.123; C 1.168 1.527 -1.750; C 1.397 2.758 -2.365; C 0.729 3.896 -1.909; C -0.171 3.796 -0.846; C -0.405 2.556 -0.250; C 0.260 1.392 -0.682; H 1.705 0.647 -2.114; H 2.100 2.833 -3.199; H 0.910 4.865 -2.384; H -0.694 4.686 -0.485; H -1.117 2.493 0.577", "run_times": ["ωB97X-D3(BJ) relaxations of a neutral species, with its vibrations, and its single points in four functionals and with spin–orbit coupling, and its ions at that structure, its Hartree–Fock orbitals and its dipole in small fields, in PySCF (20 atoms): 511 s on 8 vCPUs (AMD EPYC).", "ωB97X-D3(BJ) single points of a neutral and its cation, with the neutral's Hartree–Fock orbitals and G0W0 levels, in PySCF (20 atoms): 100 s on 8 vCPUs (AMD EPYC)."]}